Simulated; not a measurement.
{"material": "amorphous SiO₂/largely crystalline HfO₂ with an oxide layer of 75% Rb and 25% Y", "family": "dipole layers between amorphous silica and largely crystalline hafnia", "design": {"dopant": "Rb", "codopant": "Y", "share": 25}, "added_cations_1e14_per_cm2": {"Rb": 5.44, "Y": 1.81}, "method": "Learned potentials made this structure. NEP89 quenched the two films, and PET-MAD relaxed them, and then, with every mass set to 25 u, melted the middle of the stack at 5000 K, held it at 3200 K for 4.5 ps, cooled it to 1400 K in 9 ps and then to 100 K, and relaxed it. r²SCAN at 500 eV (PAW, Γ point, dipole correction) then relaxed it for up to 12 steps, towards 0.12 eV/Å. Atoms tagged 0 stayed where the potentials put them, and those tagged 2 moved as one body. The undoped stacks' and crystalline oxides' values were calculated beforehand in the DFT code, with the same PAW files. A threshold shift is the vacuum step of a blank, which is the same stack with a layer of HfO₂, less this stack's.", "check_against_measurements": "This method missed its check: for six elements, differences between mean shifts were 0.32 V off, where 0.25 was allowed and predicting no change gives 0.44. That supports a large change's direction, and not its size. The other quantities are unchecked. No measured shift was compared for Rb. Measured with Y alone, in other stacks: −0.14 V for 0.1 nm of its oxide, and −0.22 V for 0.7 nm (Zheng et al., IEEE Transactions on Electron Devices, 2022).", "limits": "There is no silicon channel, gate metal or fixed charge, and the layer was put at the interface by hand. The potentials have no explicit long-range electrostatics. PET-MAD's energies favour large dipoles more than r²SCAN's do, so it probably exaggerates differences between layers. The slab's free faces can set its gap. The melt's height is fixed by an assumed volume for each oxide, which the added thickness mostly repeats.", "note": "This is one small glass. Its step scatters from glass to glass by 0.6 to 1.2 V, depending on the layer, so only the mean of many is a prediction. A state's shares are as the DFT code divides it among the atoms, and another division would give other shares.", "zero_of_the_shifts": "The blank only adds HfO₂ to HfO₂, which should shift nothing, yet its vacuum step lies 0.26 ± 0.05 V from that of the stack with no layer, for an unknown cause. So the zero of these shifts is unsure by about that much, and those from the blank were mostly more negative than the measured ones.", "threshold_shift_of_all_cells_V": {"mean": -1.668, "standard_error": 0.107, "cells": 122, "mean_from_the_stack_with_no_layer": -1.406}, "r2SCAN": {"vacuum_step_hafnia_less_silica_eV": 2.4, "slab_gap_eV": 2.688, "highest_filled_state_shares": {"Si": 0.0, "O": 0.95, "Hf": 0.05, "Rb": 0.0, "Y": 0.0}, "lowest_empty_state_shares": {"Si": 0.27, "O": 0.69, "Hf": 0.0, "Rb": 0.03, "Y": 0.0}, "threshold_shift_V": -2.796, "largest_force_left_eV_per_angstrom": 0.063, "dopants": {"Rb": {"effective_coordination_number": 5.64, "oxygen_bond_angstrom": 2.91, "share_of_its_oxygens_on_Si": 0.62, "share_of_its_oxygens_on_Hf": 0.55}, "Y": {"effective_coordination_number": 4.69, "oxygen_bond_angstrom": 2.236, "share_of_its_oxygens_on_Si": 0.67, "share_of_its_oxygens_on_Hf": 0.44}}, "Si_O_Si_bridges": 43, "oxygens_on_one_Si": 10, "O_O_bonds": 0}, "structure_from_the_learned_potentials": {"cell_angstrom": [10.5, 10.5, 30.0], "elements": "Si O O Si Si Si Si O O Si Si O Si O O O O O O Si O O Si O O O O Si O Si O Si O O O O O O Si O O O Si O Si O Si Si O Si O Si Si O O Si O O O O O O O Si O Si O O O O O O O O O O Hf O O O O O O Hf Hf O Hf Hf Hf Hf O Hf O O Hf Hf Hf O O O O O O Hf Hf O O O O O O O Hf O O Hf O O O O O Hf O Hf O O O O O O O Hf O Hf O Hf Hf O O O Hf O Hf Hf Rb Rb O O O Rb O Rb Y Y O Rb O Rb", "tags": "11100111110010101000110110011010100010101011100001110010100110110111010111121121121111111211121121112122112111212211122121112212122112112111221111111111111111", "positions_angstrom": [[9.53, 0.061, 13.479], [3.961, 7.644, 10.861], [2.594, 9.716, 11.641], [3.596, 3.694, 6.415], [5.059, 10.08, 8.235], [8.864, 4.766, 11.496], [2.482, 7.598, 14.622], [9.19, 0.378, 11.869], [9.475, 1.489, 14.197], [1.315, 9.002, 12.38], [6.963, 6.134, 8.002], [6.933, 4.547, 8.293], [9.452, 9.685, 10.802], [4.485, 0.013, 5.024], [4.987, 5.359, 9.869], [4.47, 0.942, 7.539], [0.636, 10.118, 13.371], [0.477, 1.61, 7.682], [4.698, 9.013, 7.087], [1.615, 8.083, 6.874], [2.286, 6.186, 15.391], [0.002, 5.931, 9.09], [4.222, 6.594, 6.368], [10.334, 4.22, 11.091], [7.909, 3.708, 10.669], [10.227, 4.294, 7.024], [6.672, 10.283, 8.401], [4.091, 9.252, 11.138], [2.572, 3.442, 13.015], [5.058, 1.201, 6.021], [8.18, 4.162, 15.39], [3.952, 9.093, 5.623], [9.911, 10.475, 9.478], [4.401, 7.62, 5.087], [2.312, 8.982, 5.664], [0.42, 6.954, 6.801], [1.762, 7.668, 13.129], [8.428, 6.353, 7.3], [4.57, 3.812, 9.47], [5.656, 6.439, 7.11], [0.171, 8.716, 11.253], [4.059, 3.789, 7.962], [3.053, 4.356, 11.858], [3.585, 3.338, 10.652], [7.263, 3.273, 9.226], [4.502, 2.638, 5.571], [7.608, 0.792, 7.502], [0.862, 3.185, 7.499], [8.03, 2.126, 8.374], [7.526, 7.335, 10.66], [8.087, 4.796, 20.539], [0.849, 4.891, 9.995], [9.959, 5.845, 7.54], [2.048, 3.235, 6.399], [8.086, 8.826, 10.76], [10.395, 0.1, 7.936], [6.875, 7.187, 9.21], [1.39, 3.783, 8.926], [3.802, 5.15, 5.766], [4.348, 9.894, 9.661], [5.224, 9.651, 12.184], [8.996, 0.065, 7.073], [8.657, 4.89, 13.07], [4.849, 6.35, 11.151], [0.916, 9.347, 7.675], [8.448, 5.563, 14.623], [5.795, 2.741, 9.652], [6.3, 6.968, 11.705], [6.688, 1.162, 6.186], [2.062, 5.354, 10.952], [2.917, 7.122, 7.283], [8.669, 6.252, 10.901], [3.795, 10.464, 20.879], [0.858, 10.476, 18.321], [1.353, 3.524, 20.37], [6.693, 0.197, 24.976], [0.95, 7.028, 16.875], [6.406, 9.11, 15.908], [8.623, 5.974, 23.335], [2.606, 2.934, 17.932], [9.312, 10.01, 20.284], [9.887, 3.933, 22.594], [1.573, 8.545, 15.608], [6.542, 0.329, 16.971], [0.644, 3.606, 18.428], [7.874, 1.904, 17.779], [4.372, 2.684, 18.776], [5.247, 6.937, 20.328], [0.156, 2.245, 21.532], [5.22, 5.774, 23.845], [8.992, 7.418, 21.134], [5.546, 2.26, 22.077], [3.7, 5.382, 19.998], [3.533, 9.365, 23.803], [5.804, 10.077, 20.125], [10.218, 5.861, 22.079], [7.559, 7.552, 22.629], [5.866, 3.854, 18.247], [10.418, 2.491, 16.891], [1.417, 5.408, 17.944], [6.605, 4.775, 24.819], [6.735, 1.599, 15.406], [0.325, 7.475, 23.099], [5.453, 9.816, 23.785], [2.201, 9.732, 19.579], [6.367, 8.46, 21.172], [7.367, 2.64, 22.886], [3.412, 7.484, 21.384], [0.177, 5.876, 20.094], [9.634, 7.494, 17.707], [1.945, 2.437, 22.72], [6.766, 6.672, 18.999], [2.697, 0.509, 22.548], [6.018, 7.844, 23.955], [8.813, 10.447, 16.599], [8.713, 6.312, 19.278], [1.149, 8.391, 20.542], [6.338, 0.229, 22.168], [4.579, 4.061, 22.822], [4.629, 8.635, 19.259], [3.466, 6.505, 24.347], [2.846, 3.991, 21.746], [9.122, 4.568, 18.215], [9.392, 0.442, 18.618], [8.501, 9.231, 23.247], [9.845, 0.765, 22.69], [4.863, 0.876, 18.01], [8.858, 2.361, 24.925], [7.24, 10.042, 18.71], [1.794, 5.6, 22.313], [4.413, 1.251, 23.372], [8.637, 2.261, 15.906], [9.627, 2.287, 19.689], [8.135, 0.89, 23.806], [6.371, 1.96, 20.19], [10.147, 9.266, 21.925], [8.259, 4.016, 24.02], [6.044, 6.11, 22.036], [1.354, 0.659, 20.859], [3.99, 2.642, 20.73], [2.416, 7.633, 23.103], [1.412, 9.564, 22.851], [7.629, 3.398, 19.224], [2.032, 6.573, 19.866], [1.331, 1.667, 11.111], [0.763, 4.092, 14.656], [2.187, 7.85, 18.285], [7.213, 6.636, 14.654], [8.534, 9.369, 13.905], [1.955, 0.78, 15.959], [9.717, 6.417, 15.188], [5.11, 3.978, 15.171], [8.54, 8.373, 15.955], [6.021, 8.415, 13.862], [4.269, 5.386, 12.322], [6.568, 1.606, 12.423], [4.038, 7.973, 14.437], [4.795, 6.918, 17.024]]}, "structure_after_r2SCAN": {"cell_angstrom": [10.5, 10.5, 30.0], "elements": "Si O O Si Si Si Si O O Si Si O Si O O O O O O Si O O Si O O O O Si O Si O Si O O O O O O Si O O O Si O Si O Si Si O Si O Si Si O O Si O O O O O O O Si O Si O O O O O O O O O O Hf O O O O O O Hf Hf O Hf Hf Hf Hf O Hf O O Hf Hf Hf O O O O O O Hf Hf O O O O O O O Hf O O Hf O O O O O Hf O Hf O O O O O O O Hf O Hf O Hf Hf O O O Hf O Hf Hf Rb Rb O O O Rb O Rb Y Y O Rb O Rb", "tags": "11100111110010101000110110011010100010101011100001110010100110110111010111121121121111111211121121112122112111212211122121112212122112112111221111111111111111", "positions_angstrom": [[9.511, -0.155, 13.534], [3.97, 7.574, 10.728], [2.562, 9.561, 11.624], [3.596, 3.694, 6.415], [5.059, 10.08, 8.235], [8.832, 4.682, 11.514], [2.176, 7.391, 14.703], [9.18, 0.261, 11.925], [9.38, 1.221, 14.33], [1.279, 8.856, 12.374], [6.963, 6.134, 8.002], [6.933, 4.547, 8.293], [9.449, 9.63, 10.802], [4.485, 0.013, 5.024], [4.998, 5.294, 9.86], [4.47, 0.942, 7.539], [0.64, 9.994, 13.363], [0.477, 1.61, 7.682], [4.698, 9.013, 7.087], [1.615, 8.083, 6.874], [2.064, 5.965, 15.45], [-0.023, 5.927, 9.085], [4.222, 6.594, 6.368], [10.3, 4.169, 11.048], [7.866, 3.657, 10.661], [10.227, 4.294, 7.024], [6.672, 10.283, 8.401], [4.069, 9.16, 11.121], [2.382, 3.501, 12.992], [5.058, 1.201, 6.021], [8.022, 3.828, 15.352], [3.952, 9.093, 5.623], [9.905, 10.459, 9.479], [4.401, 7.62, 5.087], [2.312, 8.982, 5.664], [0.42, 6.954, 6.801], [1.601, 7.49, 13.131], [8.428, 6.353, 7.3], [4.528, 3.766, 9.493], [5.656, 6.439, 7.11], [0.16, 8.636, 11.199], [4.059, 3.789, 7.962], [2.964, 4.382, 11.868], [3.535, 3.334, 10.679], [7.225, 3.258, 9.225], [4.502, 2.638, 5.571], [7.608, 0.792, 7.502], [0.862, 3.185, 7.499], [8.03, 2.126, 8.374], [7.514, 7.283, 10.691], [7.633, 4.407, 20.622], [0.815, 4.877, 9.994], [9.959, 5.845, 7.54], [2.048, 3.235, 6.399], [8.086, 8.772, 10.711], [10.395, 0.1, 7.936], [6.87, 7.151, 9.225], [1.39, 3.783, 8.926], [3.802, 5.15, 5.766], [4.36, 9.88, 9.666], [5.165, 9.469, 12.228], [8.996, 0.065, 7.073], [8.604, 4.693, 13.076], [4.833, 6.294, 11.122], [0.916, 9.347, 7.675], [8.312, 5.262, 14.657], [5.757, 2.695, 9.607], [6.27, 6.894, 11.698], [6.688, 1.162, 6.186], [2.031, 5.384, 10.904], [2.917, 7.122, 7.283], [8.639, 6.185, 10.948], [3.381, 10.095, 20.967], [0.487, 10.051, 18.452], [0.92, 3.085, 20.492], [6.24, -0.225, 25.071], [0.579, 6.684, 16.928], [6.204, 8.834, 15.882], [8.17, 5.552, 23.431], [2.186, 2.634, 18.066], [8.867, 9.594, 20.359], [9.434, 3.511, 22.69], [1.157, 8.259, 15.65], [6.187, 0.055, 17.028], [0.18, 3.3, 18.618], [7.493, 1.556, 17.836], [3.942, 2.313, 18.866], [4.774, 6.538, 20.44], [-0.29, 1.823, 21.671], [4.768, 5.352, 23.941], [8.547, 6.98, 21.213], [5.081, 1.839, 22.177], [3.24, 4.989, 20.102], [3.081, 8.943, 23.899], [5.408, 9.674, 20.24], [9.761, 5.438, 22.17], [7.107, 7.13, 22.725], [5.445, 3.478, 18.353], [10.08, 2.094, 17.108], [0.962, 5.036, 17.944], [6.152, 4.353, 24.915], [6.505, 1.302, 15.43], [-0.128, 7.053, 23.195], [5.0, 9.394, 23.881], [1.798, 9.277, 19.725], [5.938, 8.044, 21.255], [6.914, 2.218, 22.981], [2.938, 7.117, 21.443], [-0.276, 5.369, 20.143], [9.241, 7.127, 17.752], [1.492, 2.015, 22.816], [6.3, 6.278, 19.094], [2.244, 0.087, 22.643], [5.566, 7.422, 24.051], [8.535, 10.161, 16.678], [8.246, 5.93, 19.345], [0.665, 7.932, 20.628], [5.886, -0.193, 22.264], [4.126, 3.639, 22.918], [4.185, 8.291, 19.361], [3.014, 6.083, 24.443], [2.402, 3.574, 21.862], [8.629, 4.177, 18.283], [9.04, 0.073, 18.734], [8.049, 8.809, 23.342], [9.393, 0.343, 22.786], [4.429, 0.612, 17.857], [8.405, 1.939, 25.02], [6.783, 9.694, 18.739], [1.341, 5.178, 22.408], [3.961, 0.829, 23.467], [8.399, 1.913, 16.015], [9.174, 1.895, 19.824], [7.682, 0.468, 23.902], [5.904, 1.519, 20.253], [9.701, 8.846, 22.023], [7.807, 3.594, 24.116], [5.563, 5.702, 22.116], [0.904, 0.215, 20.976], [3.551, 2.254, 20.819], [1.964, 7.211, 23.199], [0.959, 9.142, 22.947], [7.192, 2.984, 19.347], [1.562, 6.155, 19.952], [1.288, 1.615, 11.338], [0.8, 3.663, 15.038], [1.786, 7.457, 18.393], [7.072, 6.344, 14.647], [8.578, 9.101, 13.908], [1.733, 0.417, 16.236], [9.575, 6.072, 15.269], [5.094, 3.784, 15.569], [8.345, 8.138, 15.96], [5.729, 8.102, 13.953], [4.207, 5.387, 12.307], [6.543, 1.442, 12.632], [3.724, 7.858, 14.549], [4.432, 6.829, 17.129]]}, "run_times": ["melt and quench of 2 cells with the learned potential PET-MAD, 64 runs (158 atoms): 3,027 to 5,849 s each on 4 vCPUs (AMD EPYC).", "r²SCAN relaxation, 123 runs (158 atoms): 144 to 1,060 s each on 16 vCPUs (AMD EPYC, Intel Xeon).", "HSE06 single point, 4 runs (158 atoms): 428 to 952 s each on 16 vCPUs (AMD EPYC, Intel Xeon)."]}